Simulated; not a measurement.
{"formula": "Nb3Zn3N", "space_group": "Fd-3m", "property": "electron–phonon coupling and superconductivity", "method": {"name": "An attempt at harmonic phonons and their coupling to the electrons by linear response in r²SCAN, without spin–orbit coupling, and then at the isotropic Eliashberg equations, with an assumed μ* of 0.13, the conventional value (arXiv:cond-mat/9604124), which we take at the phonons' root mean square energy", "program": "dft"}, "notes": ["The DFT code relaxed the crystal again in r²SCAN, where its volume is the same. Linear response gave its harmonic phonons and their coupling to the electrons, on a mesh that stands for a supercell 12 Å wide. The electrons' smearing of 0.4 eV, with which the phonons were calculated, can hide a weak charge-density wave. For the sums over the Fermi surface, the phonons and their coupling were interpolated onto a much denser mesh."], "caution": "Some of these results are doubtful; see the notes after them.", "values": {"electron_phonon_coupling_lambda": null, "superconducting_temperature_K": null}, "structure": {"origin_choice": 2, "cell": {"a": 11.621}, "sites": [["Nb", "48f", 0.4431, 0.125, 0.125], ["Zn", "16c", 0, 0, 0], ["Zn", "32e", 0.2067, 0.2067, 0.2067], ["N", "16d", 0.5, 0.5, 0.5]], "relaxed_in": "r²SCAN", "starting_structure": "a calculated one from the Materials Project"}, "ground_state": {"method": "r²SCAN", "program": "dft", "energy_above_hull_meV_per_atom": 0, "magnetic_order": "none"}, "notes_on_the_results": {"notes": ["No value is given. Its Fermi surface has features that are too fine for the mesh. There were 2 runs, in which the phonons' mesh, the k-points and the Fermi surface's mesh stood for supercells of the following widths. At 12, 35 and 93 Å, the Fermi surface wasn't well resolved, and λ was 1.54. At 12, 35 and 139 Å, the same happened. No larger mesh was tried, by our limits on a calculation's memory and time.", "The run's numbers follow all the same. They may be far off.", "Coupling: λ = 1.54, with 0.83 states per eV per atom at r²SCAN's Fermi level. The density of states is averaged over much less than 0.1 eV, and a mean over that range differs from it. The phonons that couple have a logarithmic mean of 18.0 meV and a root mean square of 22.6 meV, so λ⟨ω²⟩ = 786 meV². That product goes inversely as the mass of the atoms that move, so it weighs light atoms most, and compares the strength of scattering only between crystals of like masses. The highest phonon is 71.1 meV.", "Phonons under 16.3 meV give half of λ. By wavevector, the 45% of the zone that couples most strongly gives half. The three lowest of the 84 branches give 4%. By the atoms that move, Nb gives 0.82, Zn gives 0.65 and N gives 0.07.", "Transition: the isotropic Eliashberg equations give 23.6 K with an assumed repulsion of μ* = 0.13 at the phonons' root mean square energy, 26.4 K with 0.10 and 20.9 K with 0.16. McMillan's formula gives 22.3 K, and Allen and Dynes's 24.9 K.", "The anisotropic equations, which let the gap vary over the Fermi surface as it can in a clean crystal, and follow the density of states away from the Fermi level, give 22.8 K. At a quarter of that temperature, the middle 90% of the states at the Fermi level have gaps of 4.08 to 4.85 meV, a spread of 17% of their mean.", "The coupling makes the electrons 1 + λ = 2.54 times as heavy, and with that their heat capacity over the temperature is γ = 34.71 mJ/(mol K²) per formula unit. The bands alone give a plasma energy of E = 2.2 eV and a Fermi speed of v = 0.18 × 10⁶ m/s, in the mean over directions. Without defects, the London penetration depth is then ħc√(1 + λ)/E = 142 nm. Mitrović's fit gives a superconducting gap of Δ = 4.44 meV for the isotropic transition, and so a coherence length of ħv/(πΔ(1 + λ)) = 3.32 nm.", "With an eighth of the points on the mesh for the Fermi surface, λ comes out within 1%, and the transition 0.2 K lower. The density of states on the mesh for the Fermi surface is 17% above the converged one, so λ is probably about as much too high. The figure that is given for the states at the Fermi level is the converged one, and not the mesh's. These numbers are from the run at 12, 35 and 139 Å. At q = (0.5, 0.5, 0.5) in the reciprocal axes of the cell that is given, where a distortion would double the primitive cell, the phonons are merely interpolated, so an instability there could be missed.", "Its λ is over 1.3, and one so large is often overstated. In our test, three compounds with one got about two to four times the λ that measurements give. The Fermi level lies on a narrow peak, where the density of states is 73% above its mean over about 0.2 eV either way. The smeared phonons don't feel that peak, and scattering would wash it out, so λ may be too high. Spin fluctuations are left out, and if they are strong here they would lower the transition, or remove it."], "on_the_method": {"known_error": "In our tests on 39 superconductors it gave 0.3 to 5.5 times the measured transition temperature, and typically 1.3 times, on 20 its λ was typically 1.5 times the value inferred from experiment, and a few metals that hardly superconduct, or don't, got transitions of up to 12 K. Those runs had passed the checks that this one failed."}}, "run_times": {"this_property": ["r²SCAN single point, 2 runs (28 atoms): 6 s (3×3×3 k-mesh) and 18 s (6×6×6 k-mesh) on 4 vCPUs (Intel Xeon 6975P-C).", "r²SCAN relaxation (28 atoms, 5×5×5 k-mesh, 2 steps): 22 s on 4 vCPUs (Intel Xeon 6975P-C).", "r²SCAN DFPT electron–phonon coupling with its ground state, Boltzmann resistivity and Eliashberg equations, 2 runs (28 atoms, 108 k-points, 4-point q-mesh): 85 min (2,048-point fine k- and q-mesh) and 2.7 h (6,912-point fine k- and q-mesh) on 60 vCPUs (Intel Xeon).", "Together these used 247 vCPU-hours."]}}